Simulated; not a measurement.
{"formula": "K2SrTh2Mo6O24", "space_group": "P-1", "property": "spin–orbit splittings at the band edges", "method": {"name": "r²SCAN with spin–orbit coupling", "program": "dft", "known_error": "In our tests on 11 semiconductors with no atom heavier than tellurium, r²SCAN's split-off energies were typically 5% under the measured ones (in Carrier and Wei, arXiv:cond-mat/0403409), while its gaps are usually too narrow, and its spin splittings have had only one test against measurement (Sakano et al., arXiv:1205.3005)."}, "notes": ["The bands, and so the gap, were made self-consistent with spin–orbit coupling, with no atom moved.", "The crystal has an inversion, which with time reversal keeps every level twofold, so no band's spins are split.", "Coordinates of k are in the reciprocal axes of the conventional cell.", "The remaining notes are on the crystal's structure and ground state.", "The gap in r²SCAN is typically 20 to 30% too narrow, by our tests."], "values": {"r²SCAN_gap_without_the_coupling_eV": 2.97, "r²SCAN_gap_with_the_coupling_eV": 2.96, "valence_top_at": "zone-boundary point k = (−0.5, 0.5, 0.5)", "conduction_bottom_at": "zone-boundary point k = (0, 0.5, −0.5)", "valence_spin_splitting_meV": 0, "valence_spin_splitting_coefficient_α_eV_Å": 0, "conduction_spin_splitting_meV": 0, "conduction_spin_splitting_coefficient_α_eV_Å": 0}, "structure": {"cell": {"a": 7.996, "b": 8.303, "c": 16.005, "alpha": 101.59, "beta": 103.01, "gamma": 96.64}, "sites": [["K", "2i", 0.1439, -0.007, 0.1596], ["K", "2i", 0.2, 0.2216, 0.4398], ["Sr", "2i", 0.3372, 0.8695, 0.8404], ["Th", "2i", 0.0539, 0.4993, 0.1601], ["Th", "2i", 0.3112, 0.8084, 0.5023], ["Mo", "2i", 0.0879, 0.5512, 0.6482], ["Mo", "2i", 0.1433, 0.1743, 0.6678], ["Mo", "2i", 0.2264, 0.2517, 0.9972], ["Mo", "2i", 0.3903, 0.6666, 0.0202], ["Mo", "2i", 0.4595, 0.8685, 0.3154], ["Mo", "2i", 0.4804, 0.5081, 0.6619], ["O", "2i", 0.0401, 0.6737, 0.7456], ["O", "2i", 0.0521, 0.3238, 0.9221], ["O", "2i", 0.0544, 0.8843, 0.4182], ["O", "2i", 0.087, 0.3666, 0.73], ["O", "2i", 0.126, 0.043, 0.7372], ["O", "2i", 0.1253, 0.5495, 0.414], ["O", "2i", 0.1248, 0.2471, 0.0862], ["O", "2i", 0.133, 0.7085, 0.5917], ["O", "2i", 0.1895, 0.0458, 0.9379], ["O", "2i", 0.2111, 0.3866, 0.5985], ["O", "2i", 0.2136, 0.6574, 0.9222], ["O", "2i", 0.2486, 0.7633, 0.2547], ["O", "2i", 0.2716, 0.5417, 0.0759], ["O", "2i", 0.276, 0.052, 0.5964], ["O", "2i", 0.317, 0.4368, 0.2618], ["O", "2i", 0.3497, 0.6153, 0.728], ["O", "2i", 0.3845, 0.3875, 0.9398], ["O", "2i", 0.4116, 0.868, 0.0818], ["O", "2i", 0.4083, 0.2877, 0.7271], ["O", "2i", 0.4119, 0.9983, 0.417], ["O", "2i", 0.4699, 0.6921, 0.4062], ["O", "2i", 0.4576, 0.2589, 0.0613], ["O", "2i", 0.4837, 0.6369, 0.5858], ["O", "2i", 0.4957, 0.0297, 0.2643]], "relaxed_in": "r²SCAN", "starting_structure": "a measured one from the Crystallography Open Database"}, "ground_state": {"method": "r²SCAN", "program": "dft", "energy_above_hull_meV_per_atom": 27, "magnetic_order": "none"}, "notes_on_the_results": {"notes": ["Without the coupling, neither edge is a threefold level that lies clear of the other bands, so no split-off energy is given."]}, "run_times": {"this_property": ["r²SCAN+SOC single point with band energies (70 atoms, 12 k-points, with a search for the band edges over many further k-points): 65 s on 16 vCPUs (AMD EPYC)."]}}